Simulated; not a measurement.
{"formula": "Pd5Bi6", "space_group": "Immm", "property": "plasma frequency and Fermi velocity", "method": {"name": "r²SCAN", "program": "The DFT code and BoltzTraP2 26.3.1", "known_error": "In our tests on 28 metals, its plasma frequencies missed the measured ones by 13% in the median and were mostly too high, most of all in the magnets Fe and FeSn, at 1.7 and 2.6 times the measured."}, "notes": ["BoltzTraP2 interpolated the bands from 7201 irreducible k-points. The sums over the Fermi surface are at 300 K, without spin–orbit coupling. The plasma frequency is Drude's, unscreened. All electrons are taken to have one mean free path λ, which isn't calculated. Correlations that make electrons heavier are left out."], "values": {"plasma_frequency_eV": 5.29, "rms_fermi_velocity_1e5_m_per_s": 7.73, "resistivity_times_mean_free_path_1e-16_ohm_m2": 14.5, "lowest_plasma_frequency_eV": 4.82, "highest_plasma_frequency_eV": 5.6, "resistivity_times_mean_free_path_along_best_axis_1e-16_ohm_m2": 13.7, "resistivity_times_mean_free_path_along_worst_axis_1e-16_ohm_m2": 15.8}, "structure": {"cell": {"a": 4.829, "b": 6.934, "c": 15.026}, "sites": [["Pd", "2a", 0, 0, 0], ["Pd", "4i", 0, 0, 0.3155], ["Pd", "4j", 0.5, 0, 0.1704], ["Bi", "4h", 0, 0.2561, 0.5], ["Bi", "8l", 0, 0.2518, 0.1637]], "relaxed_in": "r²SCAN", "starting_structure": "a calculated one from the Alexandria database"}, "ground_state": {"method": "r²SCAN", "program": "dft", "energy_above_hull_meV_per_atom": 114, "magnetic_order": "none"}, "notes_on_the_results": {"notes": ["The plasma frequency is 5.60 eV along c, 5.43 along a and 4.82 along b, with a root mean square of 5.29. On their own k-mesh, these sums have 0.41 states per eV and atom at the Fermi level.", "The resistivity times λ is 13.7 × 10⁻¹⁶ Ω m² along a, 14.3 along c and 15.8 along b, with a harmonic mean of 14.5."]}, "run_times": {"this_property": ["r²SCAN single point with band energies, 19 runs (11 atoms, 200 k-points): from 12 s (bands at 65 k-points) to 93 s (bands at 1,029 k-points) on 16 vCPUs, summing to 17 min.", "BoltzTraP2, band interpolation and Boltzmann transport, 5 runs (11 atoms, 7 bands): from 7 s (65 irreducible k-points) to 27 s (2,428 irreducible k-points) on 4 vCPUs (AMD EPYC), summing to 58 s.", "BoltzTraP2, band interpolation and Boltzmann transport (11 atoms, 7 bands, 7,201 irreducible k-points): 3.2 min on 32 vCPUs (AMD EPYC).", "Together these used 6.3 vCPU-hours."]}}